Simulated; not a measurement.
{"formula": "CsBiF6", "space_group": "R-3", "property": "point defect", "of": {"defect": "Mo on Bi's site"}, "method": {"name": "r²SCAN supercell at one k-point, searched from several starting structures in PBEsol, corrected for its size, and set against HSE06's band edges", "program": "VASP 6.6.1, with our DFT code for the band edges and the permittivity, and pydefect 0.10.1 for the correction"}, "notes": ["Charges from +1 to −3 were calculated, in a supercell of 48 atoms whose images lie 9.6 Å apart. There, at one mean-value k-point, away from Γ, VASP relaxed 16 defect structures with PBEsol, and then, with r²SCAN, the best at each charge that the defect held. A relaxation stops, often at its first step in the second functional, once it is predicted to gain under 4 meV more in the first or 8 meV in the second, and that gain is counted. One that runs out of steps may have up to 50 meV left. The size correction (after Kumagai and Oba) uses a static permittivity of 5.0 to 5.3 by axis.", "Each charge's spin was chosen at a k-point that splits degenerate levels, and in PBEsol unless another came close there, so a higher one may be the true one. Only the nearest neighbours are listed, so longer bonds may be left out.", "The remaining notes are on the crystal's structure and ground state.", "The gap of a halide in r²SCAN is typically 25 to 35% too narrow, by our tests."], "caution": "Some of these results are doubtful; see the notes after them.", "values": {"stable_charges": null, "transition_levels": null, "formation_energy_with_fermi_level_at_valence_band_top_eV": null, "formation_energy_with_fermi_level_in_mid_gap_eV": null}, "structure": {"cell": {"a": 7.975, "c": 8.173}, "sites": [["Cs", "3a", 0, 0, 0], ["Bi", "3b", 0, 0, 0.5], ["F", "18f", 0.0503, 0.2229, 0.6456]], "relaxed_in": "r²SCAN", "starting_structure": "a measured one from the Crystallography Open Database"}, "ground_state": {"method": "r²SCAN", "program": "our DFT code", "energy_above_hull_meV_per_atom": 0, "magnetic_order": "none"}, "notes_on_the_results": {"notes": ["The band edges are HSE06's, by our DFT code, 5.4 eV apart. Aligned by the mean electrostatic potential, HSE06's valence-band top lies 1.10 eV below r²SCAN's, and its conduction-band bottom 0.41 eV above r²SCAN's, whose gap is 3.89 eV with the supercell's settings. These values leave out spin–orbit coupling, which widens the ground state's gap by 0.02 eV. Unless it is said below, a deep level stays put while those edges move, so its depth changes by that edge's shift.", "The defect's levels aren't settled, since at a charge of −1 a run didn't finish or didn't settle.", "The study goes on without counting those runs of the defect, so none of the numbers below is settled. As the Fermi level rises through the gap, the defect's charge goes from +1 to 0, then −2, then −3. (+1/0) lies 4.20 eV above the valence-band top and 1.20 eV below the conduction-band bottom. (0/−2) lies 4.89 eV above the valence-band top and 0.51 eV below the conduction-band bottom. It takes more than one electron at once (negative U), and there the charge −1 lies 0.92 eV higher. (−2/−3) lies 5.26 eV above the valence-band top and 0.14 eV below the conduction-band bottom. A missing state could only deepen the donor level.", "At a charge of +1, it has 6 F at 1.84 Å, where Bi had 6 F at 2.01 Å. At a charge of 0, with one unpaired electron and 64% of the atoms' spin on one Mo, it has 6 F at 1.88 Å, where Bi had 6 F at 2.01 Å. At a charge of −2, with one unpaired electron, it has 6 F at 1.87 Å, where Bi had 6 F at 2.01 Å. At a charge of −3, it has 6 F at 1.85 Å, where Bi had 6 F at 2.01 Å.", "Formation energy, not settled: −0.58 eV with the Fermi level in mid-gap (−3.28 eV at the valence-band top and −0.24 eV at the conduction-band bottom), under the conditions of growth that favour the defect most, with chemical potentials, counted from the elements at 0 K, of −11.68 eV for Mo and −6.59 eV for Bi, in equilibrium with solid Cs₃BiF₈ from Alexandria, solid CsBi₃F₁₀ from Alexandria and solid CsMoF₇ from the Materials Project. Where the energy is below zero, the defect would form until it had moved the Fermi level.", "At a charge of 0 the defect can capture a hole from the valence-band top, which frees 4.20 eV. Its luminescence isn't settled, since its levels aren't, so these numbers are only for information. The atoms then move, by 2.2 amu^½ Å in mass-weighted distance, and give 0.63 eV to phonons, so the emission peaks at 3.56 eV. Of that relaxation, 0.39 eV is the correction for the cell's size, mostly for the ions' polarisation beyond it. The motion and its forces are only those within the cell. By the forces that set off that motion, the phonons' mean energy is 74 meV, and so the Huang–Rhys factor is 8.6. That makes the band 0.51 eV wide at half its height in the cold, and 0.54 eV at 300 K. The two states' parabolas cross 5.0 eV up, which is the classical barrier to capture without light. Any error in HSE06's gap passes into these energies.", "At a charge of −1 at least one starting structure didn't settle, or rearranged the whole cell, and is left out. Where Mo has a partly filled d or f shell, its levels are less sure, since r²SCAN misplaces such a shell. The spin isn't settled, since with three unpaired electrons the charge of −2 lies only about 0.02 eV higher than with one. That near the conduction-band bottom, and at so high a charge, (−2/−3) may not lie in the gap at all, given the error of the correction for the cell's size. At a charge of −1 the extra electrons spread widely from each of the search's usual starting structures that settled in PBEsol, whose conduction band lies too low. So three distorted starting structures were relaxed again at a k-point where that band lies 0.10 eV higher. None gave a settled structure with those electrons localised in the gap. A DX centre isn't ruled out."], "on_the_method": {"known_error": "Twenty donors' levels were 0.15 eV from measured ones on average, but the seven deeper than 0.1 eV were 0.4 off and the worst 1.4; formation energies were 0.5 eV off for Schottky and Frenkel pairs, nearly all in halides, and a like calculation of neutral oxygen vacancies was 0.8 eV off."}}, "run_times": {"this_property": ["Our DFT code, r²SCAN single point (8 atoms, 81 k-points): 3 s on 4 vCPUs (AMD EPYC 9R45).", "Our DFT code, HSE06 single point with band energies (8 atoms, 54 k-points, bands at 1 k-point): 17 s on 16 vCPUs (Intel Xeon).", "Our DFT code, r²SCAN single point with band energies (8 atoms, 128 k-points, bands at 4 k-points): 7 s on 4 vCPUs (Intel Xeon).", "Our DFT code, r²SCAN DFPT Γ-point phonons, permittivity and Born charges with their ground state (8 atoms, 81 k-points, further k-points of its own for the field's response): 14 s on 16 vCPUs (AMD EPYC).", "pydefect, finite-size charge corrections, 20 runs: 2 to 3 s each on 4 vCPUs, summing to 45 s.", "Its runs, timed or not, include those on the perfect crystal, and any on an element, but not those behind its hull of competing phases."]}}